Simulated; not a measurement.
{"formula": "Ag2Zn(SCN)4", "space_group": "C2/c", "property": "electric field gradients and quadrupole couplings", "method": {"name": "r²SCAN", "program": "dft", "known_error": "In our tests on 74 crystals, 83 quadrupole couplings of various elements lay typically 10% from the measured ones, and within 25% four times in five, though small ones can be far off."}, "notes": ["The gradients are for atoms at rest. Vzz is the tensor's principal value of largest size. A coupling is the size of eQVzz/h, for the isotope's tabulated quadrupole moment Q (Stone, IAEA, INDC(NDS)-0833, 2021). A site's number counts its element's sites in the structure's order.", "The remaining notes are on the crystal's structure and ground state.", "r²SCAN puts Cu's and Ag's filled d levels too high, so such a compound's gap is typically 0.6 to 1.1 eV too narrow, and can close."], "caution": "Some of these results are doubtful; see the notes after them.", "values": {"sites": {"Ag": {"Vzz_1e21_V_per_m2": -3.8, "asymmetry": 0.95}, "Zn": {"Vzz_1e21_V_per_m2": 3.18, "asymmetry": 0.17, "isotope": "67Zn", "quadrupole_coupling_size_MHz": 9.37, "highest_NQR_line_MHz": 2.79}, "C1": {"Vzz_1e21_V_per_m2": -3.21, "asymmetry": 0.09}, "C2": {"Vzz_1e21_V_per_m2": -3.1, "asymmetry": 0.01}, "N1": {"Vzz_1e21_V_per_m2": -2.68, "asymmetry": 0.21, "Vzz_axis": "towards a neighbouring C", "isotope": "14N", "quadrupole_coupling_size_MHz": 1.32, "highest_NQR_line_MHz": 1.06}, "N2": {"Vzz_1e21_V_per_m2": -2.67, "asymmetry": 0.21, "Vzz_axis": "towards a neighbouring C", "isotope": "14N", "quadrupole_coupling_size_MHz": 1.32, "highest_NQR_line_MHz": 1.06}, "S1": {"Vzz_1e21_V_per_m2": 20.1, "asymmetry": 0.24, "isotope": "33S", "quadrupole_coupling_size_MHz": 33.8, "highest_NQR_line_MHz": 17.1}, "S2": {"Vzz_1e21_V_per_m2": 20.6, "asymmetry": 0.3, "isotope": "33S", "quadrupole_coupling_size_MHz": 34.6, "highest_NQR_line_MHz": 17.5}}}, "structure": {"cell": {"a": 19.701, "b": 7.784, "c": 7.963, "beta": 96.39}, "sites": [["Ag", "8f", 0.2038, 0.0964, 0.2623], ["Zn", "4e", 0, 0.6658, 0.25], ["C", "8f", 0.082, 0.0637, 0.9613], ["C", "8f", 0.1272, 0.4673, 0.1627], ["N", "8f", 0.0447, 0.8245, 0.4173], ["N", "8f", 0.0743, 0.477, 0.6869], ["S", "8f", 0.134, 0.0926, 0.5256], ["S", "8f", 0.201, 0.391, 0.1201]], "relaxed_in": "r²SCAN", "starting_structure": "a measured one from the Crystallography Open Database"}, "ground_state": {"method": "r²SCAN", "program": "dft", "energy_above_hull_meV_per_atom": 253, "magnetic_order": "none"}, "notes_on_the_results": {"notes": ["By Löwdin's projections, N1's p orbital along the axis of Vzz holds 1.46 electrons, and the two across it 1.27 each on average; N2's p orbital along the axis of Vzz holds 1.47 electrons, and the two across it 1.26 each on average. These counts move charge from anions to cations, so they compare only between sites with like neighbours, and to about 0.03 electron. In our tests such counts followed large changes of a gradient, but not always those of about 10%.", "Where the asymmetry is near 1, Vzz's sign and axis say little."]}, "run_times": {"this_property": ["r²SCAN single point with electric field gradients (30 atoms, 75 k-points): 14 s on 16 vCPUs (AMD EPYC).", "r²SCAN single point (30 atoms, 75 k-points): 22 s on 16 vCPUs (AMD EPYC).", "Together these used 9.6 vCPU-minutes."]}}